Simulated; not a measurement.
{"formula": "Sc2MnIr3", "space_group": "P6_3/mmc", "property": "electric field gradients and quadrupole couplings", "method": {"name": "r²SCAN", "program": "dft", "known_error": "These runs use the DFT code's usual PAW data, as the ground state did."}, "notes": ["The gradients are for atoms at rest. Vzz is the tensor's principal value of largest size. A coupling is the size of eQVzz/h, for the isotope's tabulated quadrupole moment Q (Stone, IAEA, INDC(NDS)-0833, 2021).", "Spin–orbit coupling is left out, which can move the gradients at and beside Ir. In our tests it moved some heavy elements' by next to nothing, and Bi's in Bi₂Se₃ by over half.", "The remaining notes are on the crystal's structure and ground state.", "r²SCAN can give a metal moments that are too large, or that the real one lacks, and can choose the wrong order."], "caution": "Some of these results are doubtful; see the notes after them.", "structure": {"cell": {"a": 5.317, "c": 7.966}, "sites": [["Sc", "4f", "1/3", "2/3", 0.064], ["Mn", "2a", 0, 0, 0], ["Ir", "6h", 0.8295, 0.659, 0.25]], "relaxed_in": "r²SCAN", "starting_structure": "a calculated one from the Open Quantum Materials Database"}, "values": {"sites": {"Sc": {"Vzz_1e21_V_per_m2": 0.24, "asymmetry": 0.02, "isotope": "45Sc", "quadrupole_coupling_size_MHz": 1.29, "highest_NQR_line_MHz": 0.276}, "Mn": {"Vzz_1e21_V_per_m2": -5.45, "asymmetry": 0.03, "isotope": "55Mn", "quadrupole_coupling_size_MHz": 43.5, "highest_NQR_line_MHz": 13.0}, "Ir": {"Vzz_1e21_V_per_m2": -24.5, "asymmetry": 0.63, "Vzz_axis": "at right angles to c", "isotope": "191Ir", "quadrupole_coupling_size_MHz": 484, "highest_NQR_line_MHz": 258}}}, "ground_state": {"method": "r²SCAN", "program": "dft", "energy_above_hull_meV_per_atom": 74, "magnetic_order": "antiferromagnetic"}, "notes_on_the_results": {"notes": ["By Löwdin's projections in the DFT code, Ir's d orbitals hold 8.06 electrons, and dxy + dx²−y² − (dxz + dyz)/2 − dz² is +0.18, with z along the axis of Vzz. These counts move charge from anions to cations, so they compare only between sites with like neighbours, and to about 0.03 electron. A positive imbalance makes Vzz more positive, but uneven p orbitals, which aren't counted, often outweigh it.", "The gradient at Ir is less sure than the known error says.", "At Sc and Mn, a coarser mesh of k-points may change the gradient by up to a quarter, or by 0.04 × 10²¹ V/m² where it is small.", "The gradients are those of the magnetic state, whose order, uneven filling of the orbitals or slight distortion can give a site a gradient or an asymmetry that the structure's symmetry forbids. Where it makes a site's atoms differ, the largest is given. Vzz runs from −24.5 to −21.5 at Ir and from −0.09 to +0.24 at Sc. An NQR line leaves out the hyperfine field of that order, which would split it.", "The remaining notes are on the crystal's structure and ground state.", "A non-collinear magnetic order, of which none was calculated, is likely to be lower.", "In its magnetic order, a distortion shifts atoms by up to 0.02 Å, which is averaged out in the structure that is given."]}, "run_times": {"this_property": ["r²SCAN single point with electric field gradients (24 atoms, 480 k-points, spin-polarised): 6.9 min on 16 vCPUs (Intel Xeon).", "r²SCAN single point with electric field gradients on a coarser k-mesh as a check (24 atoms, 240 k-points, spin-polarised): 5.4 min on 16 vCPUs (Intel Xeon).", "r²SCAN single point (24 atoms, 400 k-points, spin-polarised): 2.9 min on 16 vCPUs (AMD EPYC).", "Together these used 4.1 vCPU-hours."]}}